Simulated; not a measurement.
{"subject": "A step of wet etching: the Si–Si bond of SiH(OH)–Si on an edge of a ten-atom cage cut from silicon and capped with H, as on a (100) face, attacked in water by H₂O₂ with NH₃, as an oxidant, with 3 further water molecules", "context": "The cluster is a free molecule that stands for one site of silicon, with no lattice to hold it. The etchant is met in the SC-1 clean. Clusters and etchants are crossed systematically, so this needn't be a workable etch, and one step's rate isn't a film's etch rate.", "cluster_smiles": "O[SiH:1]1[SiH]2[SiH2][SiH]3[SiH2][SiH]([SiH2]2)[SiH2][SiH:2]1[SiH2]3", "etchant_smiles": "[OH:3][OH:4].N", "numbered_atoms": "1 is the centre, 2 leaves it, and 3 or an atom like it attacks, and parts from 4. Protons on N, O, S and halogens are free to move, so the names are of the starting forms.", "total_charge": 0, "method": {"search": "A learned potential (OrbMol-v2), with a correction for the solvent that we fitted to DFT, searched at random for the complexes, intermediates and saddles, with protons passing directly or by way of the other molecules. It kept only paths on which the named etchant breaks the named bond, though a water may bind the centre too, and which leave the cluster's other bonds whole. So an attack by another of the molecules, on another bond or on a capping group may be faster. Most of that search ran on a quicker network that we taught to copy the potential, which then refined the lowest. All structures are closed shells, so no path by way of radicals, or of the solid's own electrons and holes, was searched.", "structures_and_vibrations": "B3LYP-D4 in PySCF, in a C-PCM continuum of water with SMD's radii (but at least 2 Å for metals), then converged the lowest candidates, followed each saddle downhill to both its ends by relaxations in short steps, and gave the vibrations, by differences of its forces. Its basis is def2-SVP on H to F, and def2-TZVP on heavier atoms without the main groups' f functions, with diffuse functions on N, chalcogens and halogens. Every structure, vibration and energy here is from DFT or beyond. ", "energies": "Final energies are single points by PySCF, in the def2-TZVPD basis with density fitting, in SMD's continuum of water at 25 °C, with SMD18's radii for Br and I and at least 2 Å for each metal. Elements past Kr have def2's scalar-relativistic core potentials, and there is no other relativity, no spin–orbit coupling and no counterpoise correction. The second continuum is C-PCM, with 1.2 times the van der Waals radii (1.32 Å for H, and at least 2.4 Å for metals) and no surface tensions. The values in a vacuum are on the same structures. There most ions with two or more negative charges don't bind their last electrons, which only the basis holds in. CCSD(T) is a composite estimate of its basis limit in a vacuum, with ωB97M-V's solvation energy added: Hartree–Fock in quadruple zeta, MP2's correlation extrapolated from triple and quadruple zeta (both by PySCF), and Psi4's DLPNO-CCSD(T) less its local MP2 in triple zeta, with its normal cut-offs, but for a tight one on pairs and looser ones on triples. The bases are jun-cc-pV(n+d)Z for H, B to F and Al to Cl, cc-pwCVnZ for the d block, and aug-cc-pwCVnZ less its highest diffuse shell for the heavier p block, with core potentials from Cu on. The d block's outer cores and the heavier p block's d shells are correlated, and other cores are frozen. On 14 small reactions of ours, the local approximation was 0.014 eV (0.6% of their mean size) from canonical CCSD(T) on average, and at most 0.04 eV (3%), and bound every complex a little too weakly.", "charges_and_bond_orders": "Charges, Wiberg's bond orders (both in intrinsic atomic orbitals) and frontier levels are ωB97M-V's in SMD. Atoms are numbered by their lines in that point's own structure, and angles are in degrees.", "free_energies": "A free energy adds to each method's energy the zero-point and thermal terms of a rigid rotor and harmonic oscillator, with Grimme's free-rotor entropy for soft modes, at 1 mol/L. Each state is the lowest arrangement that was found for it, with no symmetry number or entropy of conformers, so values are for one bond. Changes of conformer and of hydrogen bonds, the moves of protons away from an intermediate's centre or within the reactants' and products' complexes, and a metal's uptake of water are all taken to be fast.", "barriers_and_rates": "The barrier is the largest rise in free energy along the path, from the separate reactants, their complex, or any intermediate that is reached before that rise's top. B3LYP-D4, with estimated thermal terms, judges which minima off the path are so reached. But where such a minimum seemed deep enough to raise the barrier, and its way in lay within about 30 kJ/mol of that top, ωB97M-V at 25 °C settles it for all methods. Every method's barrier is along the path that is lowest by ωB97M-V, which needn't be its own lowest. Rates are Eyring's, with no tunnelling or recrossing. The continuum is that of pure water at 25 °C at every temperature, which is a rough stand-in for a hot or concentrated bath, and its own entropy is counted in the energy. Bringing molecules together costs a gas's entropy here, so a barrier from the separate reactants probably grows too fast with temperature, by roughly 15 kJ/mol in 100 K, and these rates give no reliable activation energy."}, "known_errors": "These calculations missed their check against measurements, in every method. On 31 measured rates of molecules in water, ωB97M-V's barriers are 13 kJ/mol (17%) off on average, which is over a hundredfold in rate. It orders 49 of 53 clearly different pairs of molecules' rates rightly, but its differences are about as far off as the measured ones are large. Against 19 etch rates of Si, Ge and their compounds, each taken as one site's barrier, it's 27 kJ/mol (30%) off, and orders only 16 of 21 clear pairs rightly, so it doesn't predict selectivities. Its 22 activation energies are 30 kJ/mol (51%) too low on average. No molecule tested an oxidation, fluoride's attack on Si, or any bond of Si or Ge but Si–O, and nothing tested HfO₂, ZrO₂, a low-k film or any III–V compound but AlN. For Si–Si and Si–H bonds, ωB97M-V's barriers are 4 kJ/mol (5%) off on average against five etch rates of silicon, in baths with no oxidant. In our oxidations by peroxides, ωB97M-V is on average 14 kJ/mol (about 12% of the barrier) above CCSD(T) at 100 highest saddles whose O–O is over 1.7 Å, by up to 49, but on average level with it at 292 shorter ones. So a barrier with a long O–O is probably too high, and its choice between two mechanisms with unlike O–O lengths is unreliable. The products' complex is the lowest oxidised form that was found, which may lie further steps beyond the last saddle. In our own tests, three new searches in place of the one, with an earlier and less thorough way of following them up, moved 102 barriers by 4 kJ/mol (6%) on average, 13 of them by over 10, and by at most 26. Converging and vibrating the structures again in a triple-zeta basis on every atom moved 21 smaller cases' barriers by 1.2 kJ/mol (1.4%) on average, and by at most 4. The forces leave out the grid's response. Adding it, on a finer grid, moved 34 structures' free energies by 0.3 kJ/mol on average (0.4% of a typical barrier), and by at most 3.", "separate_reactants": {"about": "The zero of every level is the cluster alone at 1 mol/L, and the etchant together with its waters at 1 mol/L, each in the continuum. That leaves out the coming together of NH₃ and H₂O₂ from a dilute bath, whose free energy is +3 kJ/mol by ωB97M-V at 1 mol/L, from three waters round each.", "cluster": {"centre": "Si2", "centre's_charge": 0.74, "centre's_neighbours": [{"atoms": "Si2–Si10", "group": "SiH(Si)(Si), which leaves", "length_ang": 2.351, "bond_order": 0.94, "charge": -0.02}, {"atoms": "Si2–O1", "group": "OH", "length_ang": 1.675, "bond_order": 0.75, "charge": -0.9, "hydrogen_bonds_accepted": 0, "angle_from_the_leaving_atom": 111}, {"atoms": "Si2–Si3", "group": "SiH(Si)(Si)", "length_ang": 2.344, "bond_order": 0.97, "charge": 0.01, "angle_from_the_leaving_atom": 110}, {"atoms": "Si2–H13", "group": "H", "length_ang": 1.492, "bond_order": 0.9, "charge": -0.15, "angle_from_the_leaving_atom": 109}], "highest_filled_eV": -9.195, "lowest_empty_eV": 0.374}, "etchant_with_its_waters": {"molecules": "H₂O₂ + NH₃ + 3 H₂O", "highest_filled_eV": -10.094}}, "mechanism": "oxidation in several steps", "lowest_path_found": [{"point": "the reactants' complex", "molecules": "Si₁₀H₁₅O⁻ + H₂O₂ + NH₄⁺ + 3 H₂O", "free_energy_at_25_C_kJ_per_mol": {"ωB97M-V": 15.9, "PBE0-D3(BJ)": 5.9, "r²SCAN-D4": 5.7, "LC-ωPBE-D3(BJ)": 14.0, "ωB97M-V in C-PCM": 21.6}, "energy_without_thermal_terms_by_ωB97M-V_kJ_per_mol": -54.4, "centre": "Si2", "centre's_charge": 0.77, "centre's_neighbours": [{"atoms": "Si2–Si10", "group": "SiH(Si)(Si), which leaves", "length_ang": 2.36, "bond_order": 0.92, "charge": -0.03}, {"atoms": "Si2–O1", "group": "O", "length_ang": 1.621, "bond_order": 0.89, "charge": -1.01, "hydrogen_bonds_accepted": 3, "angle_from_the_leaving_atom": 110}, {"atoms": "Si2–Si3", "group": "SiH(Si)(Si)", "length_ang": 2.361, "bond_order": 0.92, "charge": -0.03, "angle_from_the_leaving_atom": 108}, {"atoms": "Si2–H19", "group": "H", "length_ang": 1.5, "bond_order": 0.88, "charge": -0.17, "angle_from_the_leaving_atom": 107}]}, {"point": "saddle 1", "what": "Between the two ends of its descents, Si2–O13 forms.", "unstable_mode_per_cm": "127i", "that_mode_mostly_changes": ["Si2–O13"], "free_energy_at_25_C_kJ_per_mol": {"ωB97M-V": 47.9, "PBE0-D3(BJ)": 47.7, "r²SCAN-D4": 39.1, "LC-ωPBE-D3(BJ)": 51.2, "ωB97M-V in C-PCM": 56.2}, "energy_without_thermal_terms_by_ωB97M-V_kJ_per_mol": -26.5, "centre": "Si2", "centre's_charge": 0.78, "centre's_neighbours": [{"atoms": "Si2–Si10", "group": "SiH(Si)(Si), which leaves", "length_ang": 2.391, "bond_order": 0.87, "charge": -0.04}, {"atoms": "Si2–O1", "group": "OH", "length_ang": 1.685, "bond_order": 0.72, "charge": -0.88, "hydrogen_bonds_accepted": 1, "angle_from_the_leaving_atom": 96}, {"atoms": "Si2–Si3", "group": "SiH(Si)(Si)", "length_ang": 2.358, "bond_order": 0.92, "charge": -0.03, "angle_from_the_leaving_atom": 104}, {"atoms": "Si2–O13", "group": "O(O)", "length_ang": 2.389, "bond_order": 0.17, "charge": -0.55, "hydrogen_bonds_accepted": 2, "angle_from_the_leaving_atom": 174}, {"atoms": "Si2–H19", "group": "H", "length_ang": 1.486, "bond_order": 0.9, "charge": -0.16, "angle_from_the_leaving_atom": 102}]}, {"point": "intermediate 1", "what": "an adduct", "molecules": "Si₁₀H₁₇O₃⁻ + NH₄⁺ + 3 H₂O", "free_energy_at_25_C_kJ_per_mol": {"ωB97M-V": 33.1, "PBE0-D3(BJ)": 37.8, "r²SCAN-D4": 28.6, "ωB97M-V in C-PCM": 39.3}, "energy_without_thermal_terms_by_ωB97M-V_kJ_per_mol": -46.0, "centre": "Si2", "centre's_charge": 0.86, "centre's_neighbours": [{"atoms": "Si2–Si10", "group": "SiH(Si)(Si), which leaves", "length_ang": 2.384, "bond_order": 0.86, "charge": -0.03}, {"atoms": "Si2–O1", "group": "OH", "length_ang": 1.729, "bond_order": 0.64, "charge": -0.86, "hydrogen_bonds_accepted": 1, "angle_from_the_leaving_atom": 130}, {"atoms": "Si2–Si3", "group": "SiH(Si)(Si)", "length_ang": 2.365, "bond_order": 0.89, "charge": -0.02, "angle_from_the_leaving_atom": 109}, {"atoms": "Si2–O12", "group": "O(O)", "length_ang": 1.837, "bond_order": 0.45, "charge": -0.55, "hydrogen_bonds_accepted": 1, "angle_from_the_leaving_atom": 85}, {"atoms": "Si2–H19", "group": "H", "length_ang": 1.557, "bond_order": 0.75, "charge": -0.28, "angle_from_the_leaving_atom": 90}]}, {"point": "saddle 2", "what": "Between the two ends of its descents, Si10–O12 forms, Si2–Si10 breaks, O12–O13 breaks and H18 moves from O1 to O13.", "unstable_mode_per_cm": "285i", "that_mode_mostly_changes": ["O12–O13", "Si10–O12"], "free_energy_at_25_C_kJ_per_mol": {"ωB97M-V": 40.1, "PBE0-D3(BJ)": 35.6, "r²SCAN-D4": 11.8, "LC-ωPBE-D3(BJ)": 60.6, "ωB97M-V in C-PCM": 41.7}, "energy_without_thermal_terms_by_ωB97M-V_kJ_per_mol": -28.1, "centre": "Si2", "centre's_charge": 0.92, "centre's_neighbours": [{"atoms": "Si2–Si10", "group": "SiH(Si)(Si), which leaves", "length_ang": 2.499, "bond_order": 0.67, "charge": -0.05}, {"atoms": "Si2–O1", "group": "OH", "length_ang": 1.735, "bond_order": 0.6, "charge": -0.89, "hydrogen_bonds_accepted": 1, "angle_from_the_leaving_atom": 153}, {"atoms": "Si2–Si3", "group": "SiH(Si)(Si)", "length_ang": 2.355, "bond_order": 0.91, "charge": -0.03, "angle_from_the_leaving_atom": 101}, {"atoms": "Si2–O12", "group": "O(O)", "length_ang": 1.769, "bond_order": 0.56, "charge": -0.56, "hydrogen_bonds_accepted": 1, "angle_from_the_leaving_atom": 72}, {"atoms": "Si2–H19", "group": "H", "length_ang": 1.512, "bond_order": 0.81, "charge": -0.22, "angle_from_the_leaving_atom": 88}], "other_changing_bonds": [{"atoms": "Si10–O12", "length_ang": 2.569, "bond_order": 0.12}, {"atoms": "O12–O13", "length_ang": 1.581, "bond_order": 0.85}]}, {"point": "the products' complex", "molecules": "Si₁₀H₁₅O₂⁻ + NH₄⁺ + 4 H₂O", "free_energy_at_25_C_kJ_per_mol": {"ωB97M-V": -482.6, "PBE0-D3(BJ)": -466.4, "r²SCAN-D4": -481.3, "LC-ωPBE-D3(BJ)": -474.1, "ωB97M-V in C-PCM": -479.5}, "energy_without_thermal_terms_by_ωB97M-V_kJ_per_mol": -554.1, "centre": "Si2", "centre's_charge": 1.25, "centre's_neighbours": [{"atoms": "Si2–Si10", "group": "SiH(O)(Si)(Si), which leaves", "length_ang": 3.227, "bond_order": 0, "charge": 0.71}, {"atoms": "Si2–O1", "group": "O", "length_ang": 1.603, "bond_order": 0.92, "charge": -1.03, "hydrogen_bonds_accepted": 3}, {"atoms": "Si2–Si3", "group": "SiH(Si)(Si)", "length_ang": 2.359, "bond_order": 0.88, "charge": -0.08}, {"atoms": "Si2–O12", "group": "O(Si)", "length_ang": 1.655, "bond_order": 0.69, "charge": -1.0, "hydrogen_bonds_accepted": 0}, {"atoms": "Si2–H19", "group": "H", "length_ang": 1.494, "bond_order": 0.85, "charge": -0.21}]}], "barrier": {"at_25_C_kJ_per_mol": {"ωB97M-V": 47.9, "PBE0-D3(BJ)": 47.7, "r²SCAN-D4": 39.1, "LC-ωPBE-D3(BJ)": 60.6, "ωB97M-V in C-PCM": 56.2}, "range_over_the_methods_kJ_per_mol": 21.5, "that_range_as_percent_of_ωB97M-V's_barrier": 45, "by_ωB97M-V_it_runs": "from the separate reactants to saddle 1", "its_parts_by_ωB97M-V_kJ_per_mol": {"energy_in_a_vacuum": -15.3, "the_continuum": -11.2, "zero_point_energy": 13.2, "thermal_enthalpy": -2.5, "minus_T_times_entropy": 63.7}, "the_same_rise_by_the_structures'_B3LYP-D4_kJ_per_mol": 57.8}, "rates": [{"celsius": 25, "barrier_by_ωB97M-V_kJ_per_mol": 47.9, "log10_of_the_rate_per_second_with_1_mol_per_L_of_etchant_with_its_parts_together": {"ωB97M-V": 4.4, "PBE0-D3(BJ)": 4.4, "r²SCAN-D4": 5.9, "LC-ωPBE-D3(BJ)": 2.2, "ωB97M-V in C-PCM": 2.9}}, {"celsius": 80, "barrier_by_ωB97M-V_kJ_per_mol": 59.9, "log10_of_the_rate_per_second_with_1_mol_per_L_of_etchant_with_its_parts_together": {"ωB97M-V": 4.0, "PBE0-D3(BJ)": 4.0, "r²SCAN-D4": 5.3, "LC-ωPBE-D3(BJ)": 2.2, "ωB97M-V in C-PCM": 2.8}}], "net_reaction": {"about": "That bond's reaction with the neutral reagent, between separate molecules in the continuum with no explicit water, each at 1 mol/L but for water, which is pure. The path's own products may differ from these, as by taking up water. Against eight measured equilibria, ωB97M-V's net reactions are 28 kJ/mol (109%) too favourable for the four in which HF replaces a borate's OH, and 6 (47%) off on average for the rest.", "smiles": "OO + O[SiH]1[SiH]2[SiH2][SiH]3[SiH2][SiH]([SiH2]2)[SiH2][SiH]1[SiH2]3 >> O + O[SiH]1O[SiH]2[SiH2][SiH]3[SiH2][SiH]([SiH2]2)[SiH2][SiH]1[SiH2]3", "free_energy_at_25_C_kJ_per_mol": {"ωB97M-V": -499.3, "PBE0-D3(BJ)": -472.2, "r²SCAN-D4": -487.7, "LC-ωPBE-D3(BJ)": -487.4, "CCSD(T)": -504.1, "ωB97M-V in C-PCM": -501.4}, "energy_without_thermal_terms_by_ωB97M-V_kJ_per_mol": -515.8}, "starts_in_the_search": 9477, "series": ["A bond on an edge of a ten-atom cage cut from silicon and capped with H, as on a (100) face, in which what changes is the centre's groups", "SiH(OH)–Si on an edge of a ten-atom cage cut from silicon and capped with H, as on a (100) face with each etchant"], "structures_ang": {"the separate cluster": ["O -1.976 -3.058 0.695", "Si -0.884 -2.355 -0.363", "Si 1.015 -1.841 0.912", "Si 2.613 -0.806 -0.463", "Si 1.733 1.164 -1.385", "Si 1.101 2.618 0.346", "Si -0.516 1.591 1.704", "Si 0.389 -0.368 2.629", "Si -2.395 1.059 0.401", "Si -1.772 -0.402 -1.326", "Si -0.151 0.630 -2.676", "H -2.850 -3.300 0.350", "H -0.534 -3.320 -1.445", "H 1.585 -3.091 1.494", "H 3.022 -1.736 -1.552", "H 3.824 -0.490 0.345", "H 2.763 1.818 -2.243", "H 0.550 3.876 -0.231", "H 2.293 2.974 1.164", "H -0.912 2.523 2.800", "H 1.577 -0.027 3.460", "H -0.615 -1.022 3.514", "H -2.979 2.306 -0.166", "H -3.434 0.418 1.254", "H -2.968 -0.747 -2.151", "H -0.719 1.867 -3.280", "H 0.240 -0.282 -3.787"], "the reactants' complex": ["O -1.601 -0.468 0.830", "Si -1.445 0.485 -0.472", "Si -0.837 -0.724 -2.406", "Si 1.222 -1.799 -2.076", "Si 2.877 -0.210 -1.576", "Si 3.098 1.225 -3.421", "Si 1.057 2.307 -3.838", "Si -0.609 0.707 -4.254", "Si 0.458 3.554 -1.943", "Si 0.209 2.125 -0.097", "Si 2.261 1.059 0.302", "O -3.234 -2.452 1.209", "O -2.560 -3.194 2.250", "N 0.209 -2.125 1.943", "O 0.757 -0.369 4.163", "O -3.085 -1.573 4.341", "O -1.676 0.492 3.256", "H -0.416 -2.898 2.206", "H -2.717 1.207 -0.807", "H -1.869 -1.758 -2.727", "H 1.118 -2.781 -0.959", "H 1.625 -2.558 -3.294", "H 4.179 -0.896 -1.323", "H 4.158 2.238 -3.154", "H 3.513 0.444 -4.621", "H 1.200 3.210 -5.018", "H -0.256 -0.075 -5.473", "H -1.899 1.401 -4.530", "H 1.501 4.583 -1.671", "H -0.820 4.275 -2.206", "H -0.141 2.945 1.103", "H 2.154 0.172 1.495", "H 3.333 2.055 0.588", "H -2.601 -1.678 1.021", "H -2.776 -2.667 3.070", "H 0.552 -1.635 2.794", "H 0.996 -2.476 1.391", "H -0.386 -1.441 1.387", "H -0.082 0.081 3.897", "H 1.464 0.225 3.866", "H -2.647 -1.839 5.163", "H -2.594 -0.769 4.033", "H -2.017 1.398 3.271", "H -1.676 0.198 2.288"], "saddle 1": ["O -1.646 1.834 -0.078", "Si -0.541 0.831 0.703", "Si 0.006 -1.358 0.017", "Si 1.883 -2.069 1.240", "Si 3.785 -0.801 0.720", "Si 4.219 -0.937 -1.583", "Si 2.362 -0.163 -2.793", "Si 0.536 -1.534 -2.263", "Si 1.859 2.041 -2.165", "Si 1.391 2.120 0.133", "Si 3.330 1.433 1.262", "O -3.621 0.679 1.320", "O -2.587 -0.337 1.093", "N -3.473 -0.965 -1.344", "O -3.247 0.979 4.037", "O -2.313 1.303 -2.695", "O -2.110 -1.459 3.445", "H -3.116 -0.788 -0.340", "H -0.572 0.951 2.183", "H -1.077 -2.345 0.294", "H 2.138 -3.508 0.945", "H 1.596 -1.961 2.700", "H 4.961 -1.309 1.486", "H 5.421 -0.120 -1.912", "H 4.516 -2.346 -1.968", "H 2.650 -0.244 -4.255", "H 0.870 -2.954 -2.573", "H -0.640 -1.166 -3.099", "H 0.681 2.506 -2.953", "H 3.003 2.928 -2.525", "H 1.164 3.558 0.487", "H 3.141 1.550 2.737", "H 4.499 2.286 0.901", "H -2.552 1.683 0.280", "H -2.266 -1.101 2.519", "H -4.497 -0.943 -1.363", "H -3.098 -0.219 -1.967", "H -3.158 -1.880 -1.678", "H -2.576 1.649 4.239", "H -3.522 0.885 2.285", "H -1.526 1.099 -3.222", "H -1.965 1.582 -1.815", "H -1.146 -1.510 3.534", "H -2.759 0.120 4.031"], "intermediate 1": ["O 0.727 -2.622 -0.727", "Si 0.513 -0.910 -0.848", "Si 2.346 0.536 -1.228", "Si 1.977 1.625 -3.274", "Si -0.034 2.833 -3.187", "Si 0.185 4.470 -1.518", "Si 0.559 3.441 0.560", "Si 2.545 2.193 0.421", "Si -1.304 2.095 1.047", "Si -1.461 0.397 -0.564", "Si -1.854 1.462 -2.620", "O 0.634 -0.819 0.983", "O 1.881 -1.351 1.542", "N -1.142 -1.408 3.008", "O 0.907 -3.573 2.869", "O -0.791 -4.197 0.819", "O -3.078 -2.884 1.555", "H 0.731 -3.029 -1.606", "H 0.196 -1.069 -2.364", "H 3.656 -0.180 -1.337", "H 3.075 2.583 -3.599", "H 1.921 0.643 -4.395", "H -0.291 3.502 -4.498", "H -1.049 5.306 -1.457", "H 1.319 5.382 -1.847", "H 0.702 4.503 1.602", "H 2.850 1.601 1.754", "H 3.655 3.145 0.116", "H -1.173 1.541 2.424", "H -2.513 2.972 1.057", "H -2.666 -0.440 -0.262", "H -3.074 2.321 -2.558", "H -2.089 0.464 -3.703", "H -0.826 -5.073 0.406", "H 1.583 -2.194 1.968", "H -1.972 -1.870 2.573", "H -0.494 -1.098 2.237", "H -0.641 -2.094 3.584", "H 0.310 -3.973 2.191", "H 1.555 -4.260 3.085", "H -0.254 -3.626 0.202", "H -1.431 -0.610 3.581", "H -3.366 -2.321 0.820", "H -2.327 -3.414 1.191"], "saddle 2": ["O 1.299 -2.376 -0.068", "Si 0.504 -0.863 -0.367", "Si 2.151 0.492 -1.366", "Si 1.497 1.372 -3.440", "Si -0.363 2.772 -3.172", "Si 0.295 4.570 -1.814", "Si 0.938 3.783 0.303", "Si 2.710 2.260 0.073", "Si -0.922 2.706 1.241", "Si -1.346 0.780 -0.021", "Si -2.060 1.528 -2.134", "O 0.450 -0.443 1.351", "O 1.544 -1.115 2.273", "N -1.524 -1.984 2.712", "O -0.157 -4.453 3.082", "O -0.333 -4.448 0.331", "O -2.749 -3.132 0.408", "H 1.805 -2.340 0.766", "H -0.334 -1.503 -1.451", "H 3.404 -0.292 -1.605", "H 2.620 2.141 -4.050", "H 1.165 0.265 -4.383", "H -0.814 3.288 -4.499", "H -0.829 5.538 -1.663", "H 1.421 5.299 -2.467", "H 1.376 4.940 1.142", "H 3.056 1.711 1.418", "H 3.917 2.986 -0.420", "H -0.634 2.361 2.663", "H -2.061 3.673 1.258", "H -2.546 0.112 0.584", "H -3.293 2.365 -2.038", "H -2.398 0.376 -3.021", "H -0.122 -5.193 -0.252", "H 2.154 -0.361 2.366", "H -2.144 -2.292 1.933", "H -0.844 -1.297 2.332", "H -1.004 -2.824 3.046", "H -0.145 -4.573 2.102", "H 0.775 -4.382 3.338", "H 0.312 -3.720 0.104", "H -2.071 -1.568 3.471", "H -2.777 -2.503 -0.329", "H -1.924 -3.656 0.262"], "the products' complex": ["O -0.109 -1.941 0.505", "Si -0.385 -1.382 -0.971", "Si 1.452 -0.094 -1.703", "Si 1.114 0.919 -3.794", "Si -0.430 2.686 -3.721", "Si 0.275 4.264 -2.132", "Si 0.393 3.256 -0.016", "Si 1.984 1.532 -0.096", "Si -1.750 2.492 0.558", "Si -2.602 0.963 -1.016", "Si -2.585 1.949 -3.150", "O -1.743 -0.440 -1.053", "O 2.365 -2.467 1.356", "N -0.290 -0.584 2.809", "O 1.199 -4.356 3.022", "O -1.114 -4.166 1.505", "O 0.356 -2.485 4.816", "H 2.895 -2.791 0.613", "H -0.642 -2.489 -1.941", "H 2.639 -0.993 -1.832", "H 2.404 1.463 -4.308", "H 0.648 -0.103 -4.775", "H -0.479 3.331 -5.067", "H -0.677 5.410 -2.099", "H 1.614 4.798 -2.511", "H 0.828 4.269 0.992", "H 2.094 0.897 1.248", "H 3.306 2.151 -0.402", "H -1.747 1.901 1.926", "H -2.675 3.662 0.574", "H -4.003 0.622 -0.637", "H -3.508 3.120 -3.144", "H -3.081 0.980 -4.168", "H -1.201 -4.816 0.792", "H 1.468 -2.257 0.966", "H -0.050 -1.244 3.584", "H 0.375 0.196 2.808", "H -1.231 -0.208 2.957", "H 0.355 -4.427 2.513", "H 1.746 -3.763 2.455", "H -0.773 -3.331 1.062", "H -0.244 -1.091 1.866", "H 1.102 -2.225 5.377", "H 0.709 -3.209 4.233"]}, "run_times": ["search by a learned potential (OrbMol-v2) plus a model of solvation (44 atoms): 1,053 s on 32 vCPUs (Intel Xeon).", "convergence of saddles, with the descents to their ends, by B3LYP-D4 in C-PCM water, in PySCF, 2 runs (44 atoms): 2,205 to 3,811 s each on 32 vCPUs (AMD EPYC).", "relaxation of the lowest candidates by B3LYP-D4 in C-PCM water, in PySCF, 3 runs (44 atoms): 1,713 to 2,256 s each on 32 vCPUs (AMD EPYC, Intel Xeon).", "vibrations by B3LYP-D4 in C-PCM water, in PySCF, 17 runs (27 to 44 atoms): 805 to 2,411 s each on 32 vCPUs (AMD EPYC, Intel Xeon).", "search by a learned potential (OrbMol-v2) plus a model of solvation, 3 runs (17 to 28 atoms): 56 to 508 s each on 16 vCPUs (AMD EPYC).", "relaxation of the lowest candidates by B3LYP-D4 in C-PCM water, in PySCF, 2 runs (27 to 28 atoms): 231 to 322 s each on 16 vCPUs (AMD EPYC).", "relaxation of the lowest candidates by B3LYP-D4 in C-PCM water, in PySCF, 3 runs (3 to 17 atoms): 17 to 174 s each on 4 vCPUs (AMD EPYC).", "vibrations by B3LYP-D4 in C-PCM water, in PySCF (17 atoms): 131 s on 16 vCPUs (Intel Xeon).", "search by a learned potential (OrbMol-v2) plus a model of solvation, 2 runs (3 to 4 atoms): 10 to 60 s each on 4 vCPUs (AMD EPYC).", "vibrations by B3LYP-D4 in C-PCM water, in PySCF, 2 runs (3 to 4 atoms): 7 to 13 s each on 4 vCPUs (AMD EPYC).", "def2-TZVPD single points in PySCF, in four functionals in SMD water, and in ωB97M-V also in C-PCM and a vacuum, 5 runs (44 atoms): 1,250 to 2,322 s each on 16 vCPUs (AMD EPYC, Intel Xeon).", "def2-TZVPD single points in PySCF, in four functionals in SMD water, and in ωB97M-V also in C-PCM and a vacuum, 2 runs (27 to 28 atoms): 626 to 688 s each on 8 vCPUs (AMD EPYC).", "def2-TZVPD single points in PySCF, in four functionals in SMD water, and in ωB97M-V also in C-PCM and a vacuum, 3 runs (3 to 17 atoms): 18 to 166 s each on 4 vCPUs (AMD EPYC)."]}